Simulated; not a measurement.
{"formula": "Cs4HBr2Cl", "space_group": "P2/m", "property": "refractive index and optical absorption", "method": {"name": "r²SCAN+rVV10 by independent particles, moved to HSE06's gap, without excitons, local fields, phonons or spin–orbit coupling", "program": "dft", "known_error": "In our tests on 54 crystals with direct gaps over 1.2 eV, it missed the refractive index measured below the gap by 3% on average, while Abbe numbers were about a quarter too high, and absorption near the edge was often only half the measured."}, "notes": ["The onsets rest on HSE06's gap, which is too narrow in such halides, and leave out excitons, which lower a real edge and so take back part of that error. In our tests on five, that gap lay from 1.5 eV under the measured edge of absorption to 0.3 above it.", "Coordinates of k are in the reciprocal axes of the conventional cell.", "The remaining notes are on the crystal's structure and ground state.", "The gap in r²SCAN+rVV10 is typically 20 to 30% too narrow, by our tests."], "structure": {"cell": {"a": 8.517, "b": 4.915, "c": 8.534, "beta": 109.34}, "sites": [["Cs", "2m", 0.2467, 0, 0.7702], ["Cs", "2n", 0.2336, 0.5, 0.2255], ["H", "1a", 0, 0, 0], ["Br", "1f", 0, 0.5, 0.5], ["Br", "1g", 0.5, 0, 0.5], ["Cl", "1e", 0.5, 0.5, 0]], "relaxed_in": "r²SCAN+rVV10", "starting_structure": "a calculated one from the Alexandria database"}, "values": {"refractive_index_at_long_wavelengths": 1.62, "electronic_permittivity": 2.62, "refractive_index_at_589_nm": 1.65, "birefringence_at_long_wavelengths": 0.004, "birefringence_at_589_nm": 0.005, "abbe_number": 31, "onset_of_direct_absorption_at_1_per_μm_eV": 4.56, "onset_above_band_gap_eV": 0.2, "onset_of_direct_absorption_at_10_per_μm_eV": 4.8, "direct_absorption_at_589_nm_per_μm": 0, "efficiency_of_an_ideal_solar_cell_0.5_μm_thick_by_direct_absorption_percent": 0.0}, "ground_state": {"method": "r²SCAN+rVV10", "program": "dft", "energy_above_hull_meV_per_atom": 46, "magnetic_order": "none"}, "notes_on_the_results": {"notes": ["Every transition is moved up by 0.78 eV, which makes the least direct gap 4.47 eV, as in HSE06. The band gap in HSE06 is 4.35 eV, and without phonons nothing is absorbed between the two.", "The transition across r²SCAN+rVV10's least direct gap, at the zone-boundary point k = (0.5, 0.5, −0.5), is forbidden or nearly so: its Kane energy 2|p|²/m is under 0.01 eV. The first transition at that point whose mean Kane energy is 1 eV or more lies 1.86 eV higher.", "Some polarisation reaches 1 per μm at 4.54 eV, and at 4.67 eV all of them do, a spread of 0.14 eV. The first polarisation lies at 33° from c and the last along b, 90° apart.", "Up to 11 eV, the mean ε₂, smoothed by 0.1 eV, has peaks of 1.0 at 4.9 eV, 2.2 at 7.3 eV, 2.6 at 8.0 eV and 2.7 at 9.5 eV."]}, "run_times": {"this_property": ["HSE06 single point with band energies (8 atoms, 16 k-points, bands at 2 k-points): 8 s on 16 vCPUs (Intel Xeon).", "r²SCAN+rVV10 single point with independent-particle optics (8 atoms, 54 k-points, 86 bands, k·p interpolation between the k-points): 70 s on 4 vCPUs (Intel Xeon).", "r²SCAN+rVV10 single point with independent-particle optics (8 atoms, 54 k-points, 1 k-point for the optics, 26 empty bands): 24 s on 4 vCPUs (Intel Xeon).", "Together these used 8.4 vCPU-minutes."]}}